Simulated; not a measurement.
{"formula": "Sr3NF3", "space_group": "Pm-3m", "property": "electric field gradients and quadrupole couplings", "method": {"name": "r²SCAN", "program": "dft", "known_error": "In our tests on 74 crystals, 83 quadrupole couplings of various elements lay typically 10% from the measured ones, and within 25% four times in five, though small ones can be far off."}, "notes": ["The gradients are for atoms at rest. Vzz is the tensor's principal value of largest size. A coupling is the size of eQVzz/h, for the isotope's tabulated quadrupole moment Q (Stone, IAEA, INDC(NDS)-0833, 2021).", "The remaining notes are on the crystal's structure and ground state.", "The gap in r²SCAN is typically 20 to 30% too narrow, by our tests."], "structure": {"cell": {"a": 5.144}, "sites": [["Sr", "3c", 0, 0.5, 0.5], ["N", "1b", 0.5, 0.5, 0.5], ["F", "3d", 0.5, 0, 0]], "relaxed_in": "r²SCAN", "starting_structure": "a guess, made by putting other elements into another crystal's structure, and relaxing or resizing it with learned potentials"}, "values": {"sites": {"Sr": {"Vzz_1e21_V_per_m2": -17.0, "asymmetry": 0.0, "Vzz_axis": "along ⟨100⟩ (towards a neighbouring N)", "isotope": "87Sr", "quadrupole_coupling_size_MHz": 125, "highest_NQR_line_MHz": 20.9}, "N": {"Vzz_1e21_V_per_m2": 0.0}, "F": {"Vzz_1e21_V_per_m2": -1.5, "asymmetry": 0.0}}}, "ground_state": {"method": "r²SCAN", "program": "dft", "energy_above_hull_meV_per_atom": 86, "magnetic_order": "none"}, "notes_on_the_results": {"notes": ["Among the atoms of Sr, Vzz lies along 3 different directions."]}, "run_times": {"this_property": ["r²SCAN single point with electric field gradients (7 atoms, 7×7×7 k-mesh): 5 s on 4 vCPUs (AMD EPYC)."]}}